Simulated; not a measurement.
{"formula": "BaSe", "space_group": "Fm-3m", "property": "self-trapping of a carrier as a small polaron", "of": {"carrier": "electron"}, "method": {"name": "r²SCAN+rVV10 supercell at one k-point, searched from several distortions in PBEsol, with the carrier's self-interaction avoided by taking its energy from an orbital of the distorted, neutral cell and its forces from a run with a twentieth of it", "program": "VASP 6.6.1, with our DFT code for the permittivities", "known_error": "In 34 cases in oxides and halides, of which only three were free holes, it agreed with measurement on whether a carrier traps itself."}, "notes": ["A starting distortion around a single atom was calculated for Ba, and for no other element.", "The remaining notes are on the crystal's structure and ground state.", "The gap in r²SCAN+rVV10 is typically 20 to 30% too narrow, by our tests."], "values": {"trapping_energy_eV": 0.0}, "structure": {"cell": {"a": 6.609}, "sites": [["Ba", "4a", 0, 0, 0], ["Se", "4b", 0.5, 0.5, 0.5]], "relaxed_in": "r²SCAN+rVV10", "starting_structure": "a measured one from the Crystallography Open Database"}, "ground_state": {"method": "r²SCAN+rVV10", "program": "our DFT code", "energy_above_hull_meV_per_atom": 0, "magnetic_order": "none"}, "notes_on_the_results": {"notes": ["The supercell has 54 atoms, and its images lie 14.0 Å apart. In that cell, at one mean-value k-point, away from Γ, VASP relaxed one starting distortion with PBEsol, in which it never bound the electron, and then that one with r²SCAN+rVV10. In r²SCAN+rVV10, at that k-point, the undistorted cell's lowest empty orbital is 84% on Ba and 16% on Se, counting only what lies within spheres about the atoms, which would miss much of it if it is s-like.", "No self-trapped electron was found. From the likeliest starting structure it spread too far to count as localised in both functionals, even when the forces that it exerts on the atoms were artificially increased. So the trapping energy is given as 0. A large polaron, wider than the cell, isn't ruled out."]}, "run_times": {"this_property": ["Our DFT code, r²SCAN single point, 2 runs (2 atoms): 5 s (5×5×5 k-mesh) and 5 s (8×8×8 k-mesh) on 4 vCPUs (AMD EPYC).", "Our DFT code, r²SCAN single point with band energies, 3 runs (2 atoms, 5×5×5 k-mesh): from 4 s (bands at 11 k-points) to 6 s (bands at 47 k-points) on 4 vCPUs (AMD EPYC), summing to 15 s.", "Our DFT code, r²SCAN DFPT Γ-point phonons, permittivity and Born charges with their ground state (2 atoms, 6×6×6 k-mesh, further k-points of its own for the field's response): 13 s on 4 vCPUs (AMD EPYC)."]}}